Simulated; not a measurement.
{"step": "Si–H + HF → Si–F + H₂", "site": "a dangling bond on Si, backed by three Si", "place": "0.7 Å into the Si from interface 2, the lower (001) face of Si under HfO₂", "stack": "HfO₂ on Si(001)", "series": ["a molecule that takes the H off one passivated site (at H124, a dangling bond on Si, backed by three Si) in a stack of HfO₂ on Si(001), by the molecule", "the step X–H + HF → X–F + H₂ (X is the site's own atom), at the dangling bonds in a stack of HfO₂ on Si(001)"], "model": "The clean cell has 237 atoms and is 10.9 × 10.9 Å in the plane. It repeats 17 Å of Si and 14 Å of amorphous HfO₂, with no vacuum. The cell is a periodic stack of 17 Å of Si(001), at its own r²SCAN lattice in the plane, and 14 Å of amorphous HfO₂, of about 10.0 g/cm³. The channel's two faces have 24 Si–O and 4 Si–H bonds, and 2 Si–Si between their own atoms. The film has just enough oxygen to close every shell. The learned potentials NEP89 and PET-MAD melted the film and cooled it over about 160 ps, with restraints that kept the faces' chosen bonds, the layers and a small dipole, and kept it from crystallising. It was chosen from several such quenches for a clean gap and a weak field in the channel, in r²SCAN. r²SCAN made and undid 24 defects in it, to let it settle, and relaxed its atoms and its period. A real interface has many local structures, and this is only one model.", "method": "Plane-wave PAW DFT in our DFT code, with waves that fade out about a cutoff of 510 eV and end at 561, the one k-point (¼, ¼, ¼) and 0.01 eV of Gaussian smearing. A model of springs sketched routes for this step, with its possible partners and the sides from which they meet. PET-MAD and another learned potential followed those, and proposed 4 routes. The meta-GGA r²SCAN took a single point at each one's top, and relaxed the ends of each, with all atoms free in a fixed lattice. It ran a climbing-image nudged elastic band of five inner images on 2 of them, and the one with about the lowest top is given, with a preference for the named bonds and for low ends. The screened hybrid HSE06 then relaxed that route's ends and band again. The values in the double range-separated hybrid HISS are single points on HSE06's structures. The values in r²SCAN+rVV10 and the GGA RPBE are single points on r²SCAN's structures. The periodic images of each stage's fitted dipole are removed by this study's own model of layered dielectrics. Every functional's start, top and end were solved with a search for lower electronic states. This is one step at one site of one model, and another mechanism can be lower. The energies have no vibrations, tunnelling or temperature.", "known_errors": "Against 10 measured activation energies of H₂'s reaction with dangling bonds and of the H's loss, with zero-point terms, HSE06 was 0.35 eV off on average (16% of their size). That missed our marks, but beat predicting no change between like cases. The others' mean misses were: HISS 0.36 eV (17%), r²SCAN 0.39 eV (18%). At the Si and Ge of a channel, its barriers counted from H₂ in the gas were on average 0.33 eV too low (21%), and its energies to free an H atom 0.48 eV too high (18%). Some of the measured barriers count from H₂ dissolved in the oxide, which could move that first error by 0.1 eV (6%) either way. Those are all in Si, SiGe, SiC or SiO₂, and no other material's, passivant's or step's energy was checked. In 162 cases drawn at random, a wider search from another seed found a top over 0.1 eV lower in r²SCAN for 11, by up to 1.05 eV (65% of its barrier). In 124 cases, VASP's r²SCAN barrier on the same structures differed by 0.01 eV on average (0.9%). A site alone was relaxed once from the clean stack's structure, with no search for lower forms. ", "conventions": "The reaction energy is the end's less the start's. Each is this route's own local minimum, with the reactants or the products side by side, and their lowest form can lie well under it. Atoms keep their numbers in the clean stack, but for added ones and the site's own H, which follow those, and z runs across the layers. Each near atom is given in one periodic image, so a bond may cross the cell's edge. An IAO charge is an atom's charge in our DFT code's intrinsic atomic orbitals.", "bonds_in_HSE06": {"broken": ["Si6–H238", "Hf169–H238", "F239–H240"], "formed": ["Si6–F239", "Hf169–F239", "H238–H240"]}, "barrier_eV": {"HSE06": 1.58, "HISS": 1.67, "r²SCAN": 1.55, "r²SCAN+rVV10": 1.56, "RPBE": 1.48}, "reverse_barrier_eV": {"HSE06": 2.25, "HISS": 2.43, "r²SCAN": 2.31, "r²SCAN+rVV10": 2.31, "RPBE": 2.1}, "reaction_energy_eV": {"HSE06": -0.68, "HISS": -0.76, "r²SCAN": -0.77, "r²SCAN+rVV10": -0.75, "RPBE": -0.62}, "eV over the neutral passivated site alone and HF in the gas": {"start": {"HSE06": -0.4, "HISS": -0.44, "r²SCAN": -0.59, "r²SCAN+rVV10": -0.77, "RPBE": -0.09}, "top": {"HSE06": 1.18, "HISS": 1.23, "r²SCAN": 0.96, "r²SCAN+rVV10": 0.79, "RPBE": 1.38}, "end": {"HSE06": -1.07, "HISS": -1.2, "r²SCAN": -1.35, "r²SCAN+rVV10": -1.52, "RPBE": -0.72}}, "eV over the neutral passivated site alone and H₂ in the gas": {"start": {"HSE06": 0.79, "HISS": 0.84, "r²SCAN": 0.8, "r²SCAN+rVV10": 0.67, "RPBE": 0.97}, "top": {"HSE06": 2.37, "HISS": 2.51, "r²SCAN": 2.35, "r²SCAN+rVV10": 2.22, "RPBE": 2.45}, "end": {"HSE06": 0.11, "HISS": 0.08, "r²SCAN": 0.03, "r²SCAN+rVV10": -0.09, "RPBE": 0.35}}, "reaction_energy_between_the_separated_parts_eV": {"HSE06": -1.19, "HISS": -1.28, "r²SCAN": -1.38, "r²SCAN+rVV10": -1.43, "RPBE": -1.07}, "agreement_of_the_functionals": {"spread_of_the_barrier": "0.19 eV, or 12% of HSE06's barrier", "all_give_the_reaction_energy_one_sign": true}, "paths": {"HSE06": {"distance_along_it_angstrom": [0.0, 2.34, 4.54, 7.0, 10.51, 14.5, 17.65], "uncorrected_energy_eV": [0.0, 0.22, 1.58, 0.26, 0.28, -0.33, -0.67], "lengths_angstrom": {"Si6–H238": [1.53, 1.53, 2.02, 2.64, 2.9, 3.4, 2.97], "Si6–F239": [3.11, 3.28, 2.04, 1.64, 1.64, 1.71, 1.72], "Hf169–H238": [2.44, 2.43, 2.06, 2.18, 2.14, 3.15, 4.24], "Hf169–F239": [3.97, 3.85, 3.6, 3.25, 3.89, 2.39, 2.26], "H238–H240": [3.03, 2.07, 1.2, 0.75, 0.75, 0.74, 0.75], "F239–H240": [0.97, 0.96, 1.02, 2.06, 1.9, 2.59, 2.74]}}, "r²SCAN": {"distance_along_it_angstrom": [0.0, 2.37, 4.57, 6.63, 9.26, 12.43, 14.95], "uncorrected_energy_eV": [0.0, 0.15, 1.55, 0.45, 0.38, -0.63, -0.76], "lengths_angstrom": {"Si6–H238": [1.53, 1.53, 1.98, 2.55, 3.36, 3.26, 2.97], "Si6–F239": [3.1, 3.28, 2.06, 1.65, 1.63, 1.73, 1.72], "Hf169–H238": [2.4, 2.38, 2.07, 2.16, 2.26, 3.35, 4.2], "Hf169–F239": [3.97, 3.81, 3.6, 3.64, 3.68, 2.28, 2.25], "H238–H240": [3.02, 2.11, 1.17, 0.76, 0.76, 0.74, 0.74], "F239–H240": [0.97, 0.98, 1.04, 1.88, 1.99, 2.68, 2.73]}}}, "hydrogen's_vibrations_in_r²SCAN": {"moving_atoms_with_all_others_held": ["H238", "H240"], "harmonic_modes_per_cm": {"start": [638, 672, 830, 945, 1907, 2903], "top": [386, 544, 818, 1029, 1499, 2030], "end": [164, 222, 236, 358, 415, 4361]}, "note": "The top's unstable mode needs atoms that are held here, so it isn't among these, and the top's zero-point term keeps a mode too many.", "zero_point_energy_to_add_eV": {"barrier": {"H": -0.099, "D": -0.07}, "reverse_barrier": {"H": 0.034, "D": 0.024}, "reaction_energy": {"H": -0.133, "D": -0.094}}}, "rates": {"about": "Estimates as (kT/h) exp(−barrier/kT), with any zero-point term above, and with no entropy or tunnelling. They are for atoms that already lie as at that end, so the supply of a reactant isn't in them. A barrier under 0.15 eV has none, nor has a path with no top between its ends, or an end that is held or that lies over a dip. The isotope ratio is from the harmonic partition functions of the modes above. An error of 0.1 eV is a factor of 18 at 125 °C, and of 6 at 400 °C.", "forward at 125 °C": {"log10_per_second": {"HSE06": -5.8, "HISS": -7.0, "r²SCAN": -5.4, "r²SCAN+rVV10": -5.6, "RPBE": -4.6}, "spread_in_decades": 2.4, "rate_over_that_with_D_for_every_moving_H": 2.1}, "forward at 400 °C": {"log10_per_second": {"HSE06": 2.1, "HISS": 1.4, "r²SCAN": 2.3, "r²SCAN+rVV10": 2.2, "RPBE": 2.8}, "spread_in_decades": 1.4, "rate_over_that_with_D_for_every_moving_H": 1.5}, "reverse at 125 °C": {"log10_per_second": {"HSE06": -16.0, "HISS": -18.3, "r²SCAN": -16.8, "r²SCAN+rVV10": -16.8, "RPBE": -14.1}, "spread_in_decades": 4.2, "rate_over_that_with_D_for_every_moving_H": 1.4}, "reverse at 400 °C": {"log10_per_second": {"HSE06": -4.0, "HISS": -5.3, "r²SCAN": -4.4, "r²SCAN+rVV10": -4.4, "RPBE": -2.8}, "spread_in_decades": 2.5, "rate_over_that_with_D_for_every_moving_H": 1.4}}, "electrons_in_HSE06": {"gap of Si, eV": 1.13, "start": {"iao_charges": {"H238": -0.14, "F239": -0.54, "H240": 0.45, "Si6": 0.1}}, "top": {"iao_charges": {"H238": -0.3, "F239": -0.43, "H240": 0.39, "Si6": 0.34}}, "end": {"iao_charges": {"H238": -0.04, "F239": -0.49, "H240": 0.05, "Si6": 0.47}}}, "ends_in_HSE06": {"start": [{"atom": "H238", "bonds_angstrom": {"Si6": 1.53, "Hf169": 2.436}, "bond_angles_degrees": [136.3]}, {"atom": "F239", "bonds_angstrom": {"H240": 0.965}}, {"atom": "H240", "bonds_angstrom": {"F239": 0.965}}, {"atom": "Si6", "bonds_angstrom": {"H238": 1.53, "Si13": 2.328, "Si14": 2.359, "Si7": 2.395}, "bond_angles_degrees": [100.3, 105.5, 108.4, 110.6, 110.9, 120.4]}], "end": [{"atom": "H238", "bonds_angstrom": {"H240": 0.746}}, {"atom": "F239", "bonds_angstrom": {"Si6": 1.721, "Hf169": 2.259}, "bond_angles_degrees": [144.9]}, {"atom": "H240", "bonds_angstrom": {"H238": 0.746}}, {"atom": "Si6", "bonds_angstrom": {"F239": 1.721, "Si13": 2.313, "Si14": 2.352, "Si7": 2.395}, "bond_angles_degrees": [98.2, 101.6, 106.9, 113.3, 113.5, 122.7]}]}, "near_atoms_in_HSE06_angstrom": {"start": {"H240": [2.08, -1.21, -0.04], "F239": [1.75, -0.31, 0.06], "H238": [-0.57, 0.21, 0.37], "Si6": [-0.64, 0.53, 1.86], "Hf169": [-1.93, -1.0, -1.25], "O225": [-0.49, -0.48, -2.52], "O137": [0.23, 2.16, -1.79], "O152": [-0.64, -2.62, -1.34], "O125": [-2.27, 2.73, 0.28], "Si13": [-1.52, -1.33, 2.96], "O158": [-2.85, 0.78, -1.74], "Si7": [-2.22, 2.32, 1.84], "O121": [2.18, 3.01, 0.37], "Si14": [1.25, 1.36, 3.0], "Hf174": [2.52, 2.44, -1.5], "O123": [-3.19, -2.18, 0.11], "O167": [2.25, -1.68, -2.68], "O119": [2.61, -2.66, -0.01], "O155": [3.88, 0.82, -1.49], "Si3": [2.83, 2.52, 1.75], "O118": [4.05, 1.49, 1.4], "Si1": [3.02, -3.06, 1.52], "Hf213": [3.25, -3.34, -1.87], "Si21": [-2.83, 0.0, 4.39], "O175": [4.74, -1.94, -1.99]}, "top, those over 0.1 Å from the start": {"H240": [0.0, 0.0, 0.0], "F239": [0.87, 0.08, 0.53], "H238": [-1.18, 0.08, 0.23], "Si6": [-0.43, 0.55, 2.04], "Hf169": [-2.03, -1.0, -1.31], "O125": [-2.18, 2.67, 0.27], "Si13": [-1.4, -1.35, 2.97], "O158": [-2.95, 0.79, -1.85], "Si7": [-2.1, 2.31, 1.84], "Si14": [1.4, 1.44, 3.18], "O119": [2.62, -2.82, -0.01], "O155": [3.78, 0.8, -1.45], "Si21": [-2.72, 0.0, 4.39]}, "end, those over 0.1 Å from the start": {"H240": [1.95, -0.57, 0.03], "F239": [-0.71, 0.05, 0.34], "H238": [1.82, 0.05, 0.44], "Si6": [-0.67, 0.53, 1.99], "O119": [2.61, -2.83, -0.02]}}, "other_routes_in_r²SCAN": ["Its top lies 0.50 eV under the given one's, and in it O155–H240 also breaks and F239–H240 doesn't change as named."], "run_times": ["r²SCAN relaxation in our DFT code (237 atoms): 120 s on 16 vCPUs (AMD EPYC).", "r²SCAN single point with a search for lower states in our DFT code, 5 runs (237 to 239 atoms): 243 to 609 s each on 16 vCPUs (AMD EPYC, Intel Xeon, Intel Xeon 6975P-C).", "sketches of the reaction's routes from a model of springs: 5 s on 2 vCPUs (AMD EPYC).", "searches for saddles and their ends with a learned potential, and not DFT (239 atoms): 121 s on one shared H100.", "r²SCAN single point in our DFT code, 4 runs (239 atoms): 72 to 124 s each on 16 vCPUs (AMD EPYC, AMD EPYC 9755, Intel Xeon).", "r²SCAN relaxation of a reaction's end in our DFT code, 9 runs (237 to 239 atoms): 134 to 1,120 s each on 16 vCPUs (AMD EPYC, AMD EPYC 9755, Intel Xeon).", "search of the reaction's routes with the learned potential PET-MAD (239 atoms): 398 s on 16 vCPUs (Intel Xeon).", "r²SCAN elastic band in our DFT code, 2 runs (239 atoms): 2,931 to 4,632 s each on 16 vCPUs (AMD EPYC 9755, Intel Xeon).", "HSE06 relaxation in our DFT code (237 atoms): 712 s on 16 vCPUs (AMD EPYC).", "HSE06 single point with a search for lower states in our DFT code (237 atoms): 1,194 s on 32 vCPUs (AMD EPYC).", "HSE06 relaxation of a reaction's end in our DFT code (239 atoms): 730 s on 16 vCPUs (Intel Xeon).", "HSE06 relaxation of a reaction's end in our DFT code, 2 runs (237 to 239 atoms): 20 to 23 s each on one H100.", "HSE06 elastic band in our DFT code (239 atoms): 7,456 s on 32 vCPUs (AMD EPYC).", "HSE06 single point with a search for lower states in our DFT code, 4 runs (237 to 239 atoms): 61 to 63 s each on one H100.", "HISS single point with a search for lower states in our DFT code, 4 runs (237 to 239 atoms): 79 to 80 s each on one H100.", "HISS single point with a search for lower states in our DFT code (237 atoms): 1,365 s on 32 vCPUs (AMD EPYC).", "RPBE single point with a search for lower states in our DFT code, 5 runs (237 to 239 atoms): 178 to 259 s each on 16 vCPUs (AMD EPYC, Intel Xeon).", "r²SCAN+rVV10 single point with a search for lower states in our DFT code, 5 runs (237 to 239 atoms): 256 to 404 s each on 16 vCPUs (AMD EPYC, Intel Xeon).", "r²SCAN displacements of hydrogen in our DFT code, 3 runs (239 atoms): 433 to 676 s each on 16 vCPUs (AMD EPYC, Intel Xeon)."]}